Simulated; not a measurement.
{"property": "XPS core-level shifts at a defect", "host": "monoclinic ZrO₂", "formula": "ZrO2", "space_group": "P2_1/c", "defect": "Nb on a site of Zr next to a vacancy of O", "symbol": "Nb_Zr–v_O(+1)", "charge": 1, "series": ["Core-level shifts of Nb in monoclinic ZrO₂", "Core-level shifts of the host's atoms around a guest on a site of Zr next to a vacancy of O in monoclinic ZrO₂"], "method": "Every value is calculated by DFT, and not measured, in the plane-wave PAW program VASP 6.6.1. The cell has 144 sites, on a lattice from r²SCAN in our DFT code, with one mean-value k-point, a cutoff of 410 eV and the PAW files Nb_sv, O and Zr_sv. The start is the lowest state of this charge in an earlier search of many sites, shapes and spins, in r²SCAN and HSE06. Its relaxation is in the meta-GGA r²SCAN, as a closed shell. That state's bonds, charges and core levels are used to choose at most three atoms, within 5.5 Å of the defect. On that structure, r²SCAN, the screened hybrid HSE06 and the GGA PBEsol give each one's binding energy as the difference of two total energies (ΔSCF), without and with a whole core hole. Its electron leaves the cell, the valence electrons relax, and the atoms and the other core electrons are held. The hole has no spin, and there is no spin–orbit coupling. Such an energy holds a constant of the PAW file, so only its shift is given, from a reference in the same supercell. Our own code aligns each cell with the perfect one by its far atoms' core levels, and takes out the potential of a charged defect's images, as Kumagai and Oba's point charges (Phys. Rev. B 89, 195205) in the crystal's calculated static permittivity. Bader charges are from critic2, with the smooth valence density summed in the whole density's basins, so they can differ from all-electron ones. The warm-ups start from neutral atoms' density, which in a charged cell draws a harmless warning from VASP's mixer (BRMIX).", "definitions": "A positive shift is to a higher binding energy. It's that between two peaks of one sample, with one Fermi level, in the limit of few defects. A defect that moves the Fermi level also moves all the peaks together, which isn't counted. A charged defect's own potential is counted, with no screening by free carriers or by a nearby defect of the other sign. The initial-state part is from the Kohn–Sham core level in the ground state, and the screening part is the rest, which is negative where the electrons screen the hole better than at the reference. The final state is the one that an SCF with a closed shell reached, and there are no satellites, widths or intensities. Few atoms lie beside a dilute defect, so a shift doesn't show that its peak could be seen. A small v is a vacancy.", "lab_check": "This method missed its lab check, whose mark was a mean miss of 25%. On 36 shifts of a host's atom with one or two known bonds changed, r²SCAN's mean miss was 0.63 eV, or 56% of the measured shifts' mean size (59% in HSE06 and 52% in PBEsol). Of the 34 that were measured at 0.3 eV or more, it gave 33 the right sign and 1 almost no shift, but it gave the smaller shift of Si–H in silicon the wrong sign. All are lines of O, C, Si, Ge or As, so no metal's line was checked, and none was measured at a lone defect in a bulk crystal. They are of the same bond at a surface, at an interface or in a film, where its strain, screening and charge differ. Our shift was too large in 13 of the 14 where our defect was charged (mostly O–H), and too small in 15 of the 22 where it was neutral. On 6 shifts between two forms of a guest, mostly in heavily doped or implanted samples, r²SCAN's mean miss was 2.55 eV (89%), with every sign right. Most of that miss is from two shifts in SiO₂ between forms of opposite charge, which it made about 2.5 times too large.", "known_error": "In our tests in r²SCAN, a cell about twice as large moved 35 shifts at 16 charged defects by a mean 0.02 eV (1.5% of their mean size) and at most 0.08, and 12 shifts at 6 neutral ones by a mean 0.04 eV (6%) and at most 0.15, at a deep defect in silicon. A cutoff of 600 eV with harder PAW files for the light elements moved 20 shifts by a mean 0.01 eV (0.7%). Like atoms' core levels in the perfect cells differ by up to 0.04 eV, and mostly by under 0.01, so a shift of under 0.1 eV means little. Searching 61 defects again, with three times the random moves, found a lower state at 7 of their 183 stable charges (4%).", "notes": ["Any electrons in the empty site are counted in its neighbours' Bader charges, and can be shared out unevenly among like atoms, so only their sum is reliable."], "lines": [{"line": "Nb 3d", "atom": "Nb1", "which": "the defect's own Nb", "neighbours_in_r²SCAN": "6 O at 1.90 to 2.31 Å", "Bader_charge_in_r²SCAN_e": 2.18, "against": "the line of Nb_Zr(+1) in the same crystal", "shift_eV": {"r²SCAN": -1.6, "HSE06": -1.97, "PBEsol": -1.39}, "agreement_between_methods": "The three methods agree on the sign. They span 0.58 eV, or 35% of their mean size.", "parts_in_r²SCAN_eV": {"initial_state": -1.11, "screening": -0.49}, "alignment_and_images_included_in_r²SCAN_eV": -0.04, "reference_sites_in_r²SCAN": [{"neighbours": "7 O at 1.92 to 2.26 Å", "Bader_charge_e": 2.83}]}, {"line": "O 1s", "atom": "O2", "which": "the O whose bonds the defect changes most, or one of several such, which is on or near a site of its own, 1.9 Å from the nearest part of the defect", "neighbours_in_r²SCAN": "1 Nb at 1.90 Å and 2 Zr at 2.15 to 2.28 Å", "Bader_charge_in_r²SCAN_e": -1.24, "against": "the line of O on the same kind of site in the perfect crystal", "shift_eV": {"r²SCAN": 0.73, "HSE06": 0.73, "PBEsol": 0.72}, "shift_from_the_mean_line_of_all_its_sites_eV": {"r²SCAN": 0.5, "HSE06": 0.48, "PBEsol": 0.49}, "agreement_between_methods": "The three methods agree on the sign. They span 0.01 eV, or 1% of their mean size.", "parts_in_r²SCAN_eV": {"initial_state": 0.93, "screening": -0.2}, "alignment_and_images_included_in_r²SCAN_eV": 0.11, "reference_sites_in_r²SCAN": [{"share": 0.5, "neighbours": "4 Zr at 2.15 to 2.27 Å", "Bader_charge_e": -1.36, "shift_from_the_mean_eV": 0.22}, {"is_this_atom's": true, "share": 0.5, "neighbours": "3 Zr at 2.05 to 2.16 Å", "Bader_charge_e": -1.3, "shift_from_the_mean_eV": -0.22}]}, {"line": "Zr 3d", "atom": "Zr5", "which": "the Zr whose bonds the defect changes most, or one of several such, which is on or near a site of its own, 2.1 Å from the nearest part of the defect", "neighbours_in_r²SCAN": "6 O at 2.03 to 2.27 Å", "Bader_charge_in_r²SCAN_e": 2.42, "against": "the line of Zr in the perfect crystal", "shift_eV": {"r²SCAN": -0.55, "HSE06": -0.6, "PBEsol": -0.47}, "agreement_between_methods": "The three methods agree on the sign. They span 0.13 eV, or 24% of their mean size.", "parts_in_r²SCAN_eV": {"initial_state": 0.08, "screening": -0.63}, "alignment_and_images_included_in_r²SCAN_eV": 0.11, "reference_sites_in_r²SCAN": [{"neighbours": "7 O at 2.05 to 2.27 Å", "Bader_charge_e": 2.66}]}], "structure_in_r²SCAN": {"shape": "One Nb lies on a 7-fold site of Zr, with 6 O at 1.90 to 2.31 Å. A 3-fold site of O is empty, 2.17 Å from the Nb. The empty site of O is of kind 2 of 2, which has 3 Zr at 2.05 to 2.16 Å in the perfect crystal.", "largest_force_eV_per_Å": 0.03, "triplet_above_the_closed_shell_at_this_structure_and_k_point_eV": 0.74, "nearest_and_most_shifted_atoms": {"columns": "atom, x, y and z (Å from the defect's middle), Bader charge (e), and initial-state shift (eV; Nb 3d, O 1s and Zr 3d) from its own site in the perfect crystal, or for one of the defect's own atoms from its reference", "rows": ["Nb1 0.350 0.317 0.976 +2.18 -1.11", "O2 -0.761 -1.103 1.576 -1.24 +0.93", "O3 -1.259 1.378 0.619 -1.27 +0.72", "Zr4 0.850 -1.838 -1.665 +2.48 +0.24", "Zr5 -2.073 0.780 -1.256 +2.42 +0.08", "O6 1.804 -0.771 -0.029 -1.35 +0.64", "O7 1.040 1.794 2.281 -1.32 +0.36", "O8 1.545 -0.725 2.577 -1.34 +0.24", "O9 1.484 1.886 -0.284 -1.35 +0.13", "O10 0.003 -1.043 -3.451 -1.32 +0.28", "O11 -0.848 2.214 -2.001 -1.30 +0.21", "O12 -0.899 -2.889 -1.929 -1.31 +0.20", "O13 -2.741 -0.709 -2.640 -1.36 +0.14", "O14 -3.165 -0.782 -0.032 -1.36 +0.17", "O15 2.403 -0.713 -2.648 -1.36 +0.17", "Zr16 -0.005 -1.847 3.591 +2.66 +0.25", "Zr17 -2.511 2.951 1.374 +2.67 +0.29", "O18 -3.600 1.901 -0.267 -1.35 +0.29"]}, "references": {"Nb_Zr(+1)": "One Nb lies on a 7-fold site of Zr, with 7 O at 1.92 to 2.26 Å."}, "primitive_cell_Å": ["5.1534 0.0000 -0.0098", "0.0000 5.2249 0.0000", "-0.8617 0.0000 5.2606"], "supercell_matrix": [[-1, -2, -1], [1, -2, 1], [-2, 1, 1]], "nearest_image_Å": 12.5}, "run_times": ["r²SCAN relaxation in VASP, with core levels and a triplet's single point, 2 runs (143 to 144 atoms): 813 to 1,502 s each on 16 vCPUs (AMD EPYC).", "r²SCAN relaxation of the perfect cell in VASP, with core levels and Bader charges (144 atoms): 405 s on 16 vCPUs (AMD EPYC).", "r²SCAN single point in VASP, and its Bader charges in critic2, 3 runs (143 to 144 atoms): 184 to 312 s each on 16 vCPUs (AMD EPYC).", "r²SCAN single points without a core hole and with each, in VASP, from a semilocal warm-up, 4 runs (143 to 144 atoms): 577 to 1,688 s each on 16 vCPUs (AMD EPYC).", "HSE06 single point without a core hole, in VASP, from a semilocal warm-up, 3 runs (143 to 144 atoms): 755 to 1,351 s each on 16 vCPUs (AMD EPYC, Intel Xeon).", "HSE06 single point with a core hole, in VASP, from a semilocal warm-up, 7 runs (143 to 144 atoms): 1,106 to 1,271 s each on 16 vCPUs (AMD EPYC, Intel Xeon).", "PBEsol single points without a core hole and with each, in VASP, from a semilocal warm-up, 4 runs (143 to 144 atoms): 239 to 738 s each on 16 vCPUs (AMD EPYC, Intel Xeon).", "PBEsol single point without a core hole, in VASP, from a semilocal warm-up (144 atoms): 140 s on 16 vCPUs (AMD EPYC)."]}